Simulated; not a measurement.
{"formula": "KIn2GaBr4", "space_group": "P2/m", "property": "orbital make-up of the electronic states", "method": {"name": "r²SCAN+rVV10, with Löwdin's projections of the states", "program": "our DFT code", "known_error": "In our tests on 61 crystals, our DFT code and VASP agreed within 0.05 eV on a centre and 1 point on a share nine times in ten, but another choice of orbitals often changes a share by 10 to 60% of itself, and typically moves a centre by 0.1 eV, or by 0.3 for an early metal's d and 0.7 for a metal's p."}, "notes": ["Our DFT code projects the states on free atoms' orbitals, made orthogonal by Löwdin's method, and our own script averages over energy, so counts and shares are approximate.", "A shell's centre is the mean energy of the middle 80% of its filled states, over all its element's atoms, and its marks are the means around their 10% and 90% points. Its count includes its share of the bonds, so a formally empty shell has one too.", "Energies are from the valence-band top, and states are counted down to −17 eV. A shell may have gaps between its marks, so its centre is a mean and needn't be a level. Weight in a distant band can pull a mark far out, and the centre too.", "The shares of the highest filled and the lowest empty state are means over any states that are degenerate with them. Those within 0.3 eV can differ, since a flatter band nearby can outweigh that state.", "The rest of the states lies in shells that aren't named, such as most elements' outer s, or in no orbital, as between the atoms. Most metals' empty p shells aren't projected on, so their neighbours' counts and shares take in part of that weight.", "These states are calculated without spin–orbit coupling, which would split Br 4p and In 5p.", "The remaining notes are on the crystal's structure and ground state.", "The gap of a halide in r²SCAN+rVV10 is typically 25 to 35% too narrow, by our tests."], "values": {"filled_shells": {"K 3p": {"electrons_per_atom": 6.0, "centre_eV": -13.43, "lower_mark_eV": -13.6, "upper_mark_eV": -13.4}, "In 5s": {"electrons_per_atom": 1.9, "centre_eV": -2.92, "lower_mark_eV": -4.9, "upper_mark_eV": -0.7}, "In 5p": {"electrons_per_atom": 0.8, "centre_eV": null, "lower_mark_eV": null, "upper_mark_eV": -2.4}, "Ga 4s": {"electrons_per_atom": 1.9, "centre_eV": -3.85, "lower_mark_eV": -5.5, "upper_mark_eV": -0.9}, "Ga 4p": {"electrons_per_atom": 0.9, "centre_eV": null, "lower_mark_eV": null, "upper_mark_eV": -1.7}, "Br 4p": {"electrons_per_atom": 5.4, "centre_eV": -2.9, "lower_mark_eV": -4.4, "upper_mark_eV": -1.5}}, "shares_within_0.3_eV_of_the_valence_band_top_percent": {"Br 4p": 49, "In 5s": 26, "Ga 4s": 20, "Ga 4p": 2, "In 5p": 2, "the rest": 1}, "shares_within_0.3_eV_of_the_conduction_band_bottom_percent": {"In 5p": 50, "Ga 4p": 32, "Br 4p": 4, "In 5s": 1, "the rest": 13}, "shares_of_the_highest_filled_state_percent": {"Br 4p": 52, "In 5s": 26, "Ga 4s": 21, "the rest": 1}, "shares_of_the_lowest_empty_state_percent": {"In 5p": 54, "Ga 4p": 32, "Br 4p": 1, "the rest": 13}}, "structure": {"cell": {"a": 7.854, "b": 4.542, "c": 8.025, "beta": 109.07}, "sites": [["K", "1a", 0, 0, 0], ["In", "1f", 0, 0.5, 0.5], ["In", "1g", 0.5, 0, 0.5], ["Ga", "1e", 0.5, 0.5, 0], ["Br", "2m", 0.2588, 0, 0.7636], ["Br", "2n", 0.2514, 0.5, 0.2396]], "relaxed_in": "r²SCAN+rVV10", "starting_structure": "a calculated one from the Alexandria database"}, "ground_state": {"method": "r²SCAN+rVV10", "program": "our DFT code", "energy_above_hull_meV_per_atom": 115, "magnetic_order": "none"}, "notes_on_the_results": {"notes": ["Part of In 5p lies far down, among the s bands, which pull its lower mark down to −15.1 eV, and can pull its centre too, which comes out at −4.74 eV, so neither is given as a value.", "Part of Ga 4p lies far down, among the s bands, which pull its lower mark down to −15.1 eV, and can pull its centre too, which comes out at −4.55 eV, so neither is given as a value.", "The highest energy at which K 3p holds most of the states is −13.33 eV, and the next band begins 7.60 eV above that."]}, "run_times": {"this_property": ["Our DFT code, r²SCAN+rVV10 single point with density of states (8 atoms, 96 k-points, 768-point k-mesh for the density of states): 39 s on 16 vCPUs (Intel Xeon)."]}}